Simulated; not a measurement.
{"formula": "MgTiPd2Cu2Al2", "space_group": "P-4m2", "property": "orbital make-up of the electronic states", "method": {"name": "r²SCAN, with Löwdin's projections of the states", "program": "our DFT code", "known_error": "In our tests on 61 crystals, our DFT code and VASP agreed within 0.05 eV on a centre and 1 point on a share nine times in ten, but another choice of orbitals often changes a share by 10 to 60% of itself, and typically moves a centre by 0.1 eV, or by 0.3 for an early metal's d and 0.7 for a metal's p."}, "notes": ["Our DFT code projects the states on free atoms' orbitals, made orthogonal by Löwdin's method, and our own script averages over energy, so counts and shares are approximate.", "A shell's centre is the mean energy of the middle 80% of its filled states, over all its element's atoms, and its marks are the means around their 10% and 90% points. Its count includes its share of the bonds, so a formally empty shell has one too.", "Energies are from the Fermi level, and states are counted down to −12 eV, or −17 for Ti 3d and Al 3p. A shell may have gaps between its marks, so its centre is a mean and needn't be a level. Weight in a distant band can pull a mark far out, and the centre too.", "Densities of states are of both spins, and are converged to about 5%, except beside narrow peaks and in dips. Those at the Fermi level are averaged over about 0.1 eV, so beside a steep edge they take in its tail.", "The rest of the states lies in shells that aren't named, such as most elements' outer s, or in no orbital, as between the atoms. Most metals' empty p shells aren't projected on, so their neighbours' counts and shares take in part of that weight."], "structure": {"cell": {"a": 4.37, "c": 6.029}, "sites": [["Mg", "1a", 0, 0, 0], ["Ti", "1c", 0.5, 0.5, 0.5], ["Pd", "2g", 0, 0.5, 0.2654], ["Cu", "2g", 0, 0.5, 0.7444], ["Al", "1b", 0.5, 0.5, 0], ["Al", "1d", 0, 0, 0.5]], "relaxed_in": "r²SCAN", "starting_structure": "a calculated one from the Open Quantum Materials Database"}, "values": {"filled_shells": {"Ti 3d": {"electrons_per_atom": 2.9, "centre_eV": -2.2, "lower_mark_eV": -5.3, "upper_mark_eV": -0.2}, "Pd 4d": {"electrons_per_atom": 9.3, "centre_eV": -3.99, "lower_mark_eV": -5.3, "upper_mark_eV": -2.4}, "Cu 3d": {"electrons_per_atom": 9.7, "centre_eV": -3.47, "lower_mark_eV": -4.5, "upper_mark_eV": -2.6}, "Al 3p": {"electrons_per_atom": 2.8, "centre_eV": -3.26, "lower_mark_eV": -6.3, "upper_mark_eV": -0.6}}, "states_at_the_fermi_level_per_eV_per_atom": 0.39, "mean_states_per_eV_per_atom_in_ranges_from_the_fermi_level": {"−1.5 to 0 eV": 0.47, "−0.3 to 0 eV": 0.43, "0 to 0.3 eV": 0.41, "0 to 1.5 eV": 0.47}, "shares_at_the_fermi_level_percent": {"Ti 3d": 41, "Al 3p": 24, "Pd 4d": 12, "Cu 3d": 7, "the rest": 16}, "states_at_the_fermi_level_per_eV_per_atom_of_its_element": {"Ti 3d": 1.27, "Pd 4d": 0.18, "Cu 3d": 0.12, "Al 3p": 0.38}}, "ground_state": {"method": "r²SCAN", "program": "our DFT code", "energy_above_hull_meV_per_atom": 56, "magnetic_order": "none"}, "notes_on_the_results": {"notes": ["Within 1.5 eV of the Fermi level the density of states, per eV and atom and averaged over about 0.1 eV, is highest (1.07) at +1.40 eV. Within 1.5 eV of the Fermi level it is lowest (0.25) at +0.70 eV."]}, "run_times": {"this_property": ["Our DFT code, r²SCAN single point with density of states (8 atoms, 384 k-points, 2,475-point k-mesh for the density of states): 74 s on 4 vCPUs (AMD EPYC)."]}}